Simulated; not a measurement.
{"formula": "FrK2Cu3As2", "space_group": "R-3m", "property": "refractive index and optical absorption", "method": {"name": "r²SCAN+rVV10 by independent particles, moved to HSE06's gap, without excitons, local fields, phonons or spin–orbit coupling", "program": "dft", "known_error": "In our tests on 54 crystals with direct gaps over 1.2 eV, it missed the refractive index measured below the gap by 3% on average, while Abbe numbers were about a quarter too high, and absorption near the edge was often only half the measured."}, "notes": ["The onsets share the error of HSE06's gap. In our tests on 80 compounds of Cu or Ag, HSE06 missed the measured gap by 0.35 eV on average, and was usually too narrow.", "Coordinates of k are in the reciprocal axes of the conventional cell.", "The remaining notes are on the crystal's structure and ground state.", "Nearly all the compounds of Fr from which the hull is built are copies of like elements' compounds, so a missing competing phase is likelier than usual.", "The gap in r²SCAN+rVV10 is typically 20 to 30% too narrow, by our tests."], "caution": "Some of these results are doubtful; see the notes after them.", "structure": {"cell": {"a": 5.839, "c": 20.944}, "sites": [["Fr", "3a", 0, 0, 0], ["K", "6c", 0, 0, 0.4122], ["Cu", "9d", 0.5, 0, 0.5], ["As", "6c", 0, 0, 0.2435]], "relaxed_in": "r²SCAN+rVV10", "starting_structure": "a guess, made by putting other elements into another crystal's structure, with its cell estimated from like compounds, by learned potentials and a fit to DFT's volumes"}, "values": {"refractive_index_at_long_wavelengths": 2.66, "electronic_permittivity": 7.05, "refractive_index_at_589_nm": 3.25, "refractive_index_at_589_nm_by_polarisation": {"across c": 3.4, "along c": 2.93}, "birefringence_at_long_wavelengths": 0.121, "birefringence_at_589_nm": 0.463, "abbe_number": null, "onset_of_direct_absorption_at_1_per_μm_eV": 1.93, "onset_above_band_gap_eV": 0.11, "onset_of_direct_absorption_at_10_per_μm_eV": 2.43, "direct_absorption_at_589_nm_per_μm": 3.3, "efficiency_of_an_ideal_solar_cell_0.5_μm_thick_by_direct_absorption_percent": 22.4}, "ground_state": {"method": "r²SCAN+rVV10", "program": "dft", "energy_above_hull_meV_per_atom": 0, "magnetic_order": "none"}, "notes_on_the_results": {"notes": ["Every transition is moved up by 0.66 eV, which makes the least direct gap 1.90 eV, as in HSE06. The band gap in HSE06 is 1.82 eV, and without phonons nothing is absorbed between the two.", "The transition across r²SCAN+rVV10's least direct gap, at the zone-boundary point k = (0, 0, 1.5), is allowed: its Kane energy 2|p|²/m is 2.00 eV, as a mean over polarisations (3.0 across c and 0.00 along c). That is summed over the 2 transitions within about 0.03 eV of the lowest.", "Some polarisation reaches 1 per μm at 1.91 eV, and at 2.29 eV all of them do, a spread of 0.37 eV. By axis, it is first reached at 1.91 eV across c and 2.29 eV along c.", "Up to 9 eV, the mean ε₂, smoothed by 0.1 eV, has peaks of 10 at 3.3 eV, 9.2 at 4.3 eV and 5.3 at 6.5 eV.", "Light of 589 nm lies above the direct gap, so the index there is the real part of a complex one, which we haven't tested and which can change fast with the wavelength. The mean index rises by 0.3134 from 656 to 486 nm, for an Abbe number of 7.2, which doesn't count, since the crystal absorbs at or near those wavelengths.", "Sunlight (AM1.5G) offers 19.1 mA/cm² above the band gap of 1.82 eV, of which a film 500 nm thick on a mirror, with no reflection at its front, absorbs 16.1 by direct transitions. With only the radiative loss of a perfect absorber with that gap, a film's efficiency would be 22.4%."]}, "run_times": {"this_property": ["HSE06 single point with band energies (8 atoms, 108 k-points, bands at 4 k-points): 30 s on 32 vCPUs (AMD EPYC).", "r²SCAN+rVV10 single point with independent-particle optics, 2 runs (8 atoms, 108 k-points): 24 s (1 k-point for the optics, 13 empty bands) and 13 min (38 empty bands, k·p interpolation between the k-points) on 4 vCPUs.", "Together these used 71 vCPU-minutes."]}}